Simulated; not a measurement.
{"formula": "YAu2In", "space_group": "Fm-3m", "property": "surface energy and work function", "of": {"face": "(1 0 0)", "termination": "half a plane of Au, with YIn at 1.74 Å beneath it as cut"}, "method": {"name": "r²SCAN on a slab", "program": "dft", "known_error": "In our r²SCAN tests, work functions were 0.2 eV too low on average and up to 0.7 (37 faces of 16 crystals), and five elements' mean surface energies within 21% of measurement; compounds' are untested."}, "notes": ["The surface stress is rough: in our test on one face of a metal, it went from 0.8 to 1.9 N/m with the mesh and the thickness.", "The cut leaves half of one plane on each side, and a face that ends in a whole plane can have very different values.", "The cut breaks 24.8 Au–Au (3.48 Å), 16.6 Au–In (3.01 Å), 16.6 Y–Au (3.01 Å) and 8.3 Y–In (3.48 Å) bonds per nm², for the two new faces together.", "The slab is bare and stoichiometric. A learned potential (PET-OMat) chose its cut and starting positions, from which r²SCAN relaxed it. A reconstruction may have been missed, and no other thickness was tried.", "The values leave out spin–orbit coupling."], "structure": {"cell": {"a": 6.951}, "sites": [["Y", "4a", 0, 0, 0], ["Au", "8c", 0.25, 0.25, 0.25], ["In", "4b", 0.5, 0.5, 0.5]], "relaxed_in": "r²SCAN", "starting_structure": "a measured one from the Crystallography Open Database", "slab": {"atoms": 16, "thickness_A": 13.9, "surface_cell": {"a": 4.92, "b": 4.92, "gamma": 90.0}}}, "values": {"surface_energy_J_per_m2": 1.21, "work_function_eV": 4.27, "tensile_surface_stress_averaged_over_directions_N_per_m": 0.6, "outer_atoms_move_out_from_slab_middle_A": {"Au": -0.26}}, "ground_state": {"method": "r²SCAN", "program": "dft", "energy_above_hull_meV_per_atom": 0, "magnetic_order": "none"}, "notes_on_the_results": {"notes": ["Another cut of this face gives 1.21 J/m², as the mean of its two sides."]}, "run_times": {"this_property": ["The learned potential PET-OMat, first guess at the structure, which DFT may not use (4 atoms): 12 s on 4 vCPUs (AMD EPYC).", "The learned potential PET-OMat, screening and relaxations of candidate slabs, 3 runs (at most 112 atoms): from 24 s (1 face) to 79 s (8 faces) on 16 vCPUs, summing to 2.1 min.", "r²SCAN relaxation in a fixed cell, 5 runs (cell with vacuum): from 20 s (16 atoms, 64 k-points, 4 steps) to 54 s (32 atoms, 40 k-points, 5 steps) on 16 vCPUs (AMD EPYC), summing to 2.5 min.", "r²SCAN single point, 5 runs: from 18 s (16 atoms, 121 k-points, cell with vacuum) to 41 s (32 atoms, 77 k-points, cell with vacuum) on 16 vCPUs (AMD EPYC), summing to 2.3 min.", "r²SCAN single point, 4 runs: from 30 s (4 atoms, 2,057 k-points) to 58 s (4 atoms, 2,376 k-points) on 4 vCPUs (AMD EPYC), summing to 2.6 min.", "Together these used 2.0 vCPU-hours.", "These runs were for 5 cuts of its faces together."]}}